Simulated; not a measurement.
{"material": "amorphous WO₃", "defect": "interstitial Cl", "method": "These results are calculated by density functional theory, in the hybrid HSE06 unless a key names another functional. The film is modelled by 6 periodic cells, with no surface, which were chosen from 7 for a low energy and a wide gap. First the learned potential PET-MAD-S 1.6 quenched them from the melt at about 70 K/ps, with springs to keep hot anions from pairing. r²SCAN then aged each by keeping whichever of over 100 local disturbances lowered it, and r²SCAN+rVV10 relaxed it to zero stress. Plain r²SCAN then relaxed its atoms once more. Each site is a random hollow of a cell. The film only relaxes about the defect, and isn't melted or annealed with it, so an impurity that was there during growth may be bonded otherwise. The search can move the defect by a bond or more, and to another place at each charge. Our plane-wave PAW DFT code relaxed each charge at fixed volume and spin, first in r²SCAN (500 eV) from distorted starts and from the neighbouring charges' structures, and then in HSE06 (450 eV) from the best of those, at Γ. Spin–orbit coupling and zero-point motion are left out. Charged cells have Kumagai and Oba's correction, and vertical levels that of Gake et al., both in our own code, with the film's dielectric constants from perturbation theory in r²SCAN, at Γ in one to three of its cells.", "known_error": "In our tests, mostly on vacancies, H and main-group guests in oxides and nitrides, a site's thermodynamic level in HSE06 moved by 0.05 eV in VASP at the same structures (root mean square), by 0.2 in a cell four times as large, and by 0.2 with 60% more starts, which moved a mean of six sites by 0.1. Most hardly moved, and a few by 1 eV or more. Those starts moved HSE06's vertical levels by 0.4 eV, and formation energies in both HSE06 and r²SCAN by 0.2, apart from two sites in Si₃N₄. Where we compared them, HSE06's gaps of such cells lay from about 1.5 eV under measured ones (SiO₂ and AlN) to about 1 over (Nb₂O₅), so whether a level near an edge is in a real film's gap isn't settled.", "check_against_measurements": "In HSE06, eleven vertical levels in amorphous oxides were 0.9 eV from measured absorption, photoemission and detrapping energies (root mean square), which misses our bar of 0.6, though an absorption also has the attraction that these leave out. The error in a change was 1.2 eV, against 2.1 for predicting none. HSE06's thermodynamic levels in two silicate glasses failed against redox potentials in melts: under 80% of pairs were in order, and changes were worse than predicting none. A melt compensates each charge and these cells don't, and the errors follow the defect's charge, by about 1 eV for each unit.", "definitions": "A level is the Fermi level at which two relaxed charges are equal in energy, whatever barrier lies between them. A vertical level keeps the atoms of its first charge, and has no attraction between electron and hole. Each method's edges are its own highest filled and lowest empty levels of the same cell with nothing added. They can be tail states, and they and the film's own traps can lie on the miscoordinated atoms that a fast quench leaves. U is the level at which a charge gains an electron less that at which it loses one. It is given only at sites where every carrier is on or beside the defect, so its mean needn't be the difference of the mean levels. A carrier counts as spread if under about half of it lies in a sphere of 15 atoms' volume. So small a cell can't hold a shallow, hydrogen-like state. A state with no unpaired electron is spin-restricted. Each method has its own state of each charge, which is the lowest that it found, except that one with a spread carrier has to be 0.7 eV lower to count, and one with a carrier trapped elsewhere 0.5 eV. Charges that weren't tried can be lower, as the film itself can trap further carriers. A bond is any contact within 0.45 Å of the covalent radii's sum that no third atom bridges at over 80°. Formation energies have the Fermi level at the method's own valence edge, and exchange atoms with Cl₂ molecules. They leave out what the glass itself gained, where undoing the defect shows a gain. An atom's spin or share is that in its Voronoi cell.", "charges_tried": ["+1", "0", "−1"], "site": "6 of 6", "place_angstrom": [7.42, 4.55, 7.27], "the_host_cells_atoms_by_number_of_bonds_in_r2scan": {"O": {"1": 21, "2": 57, "3": 3}, "W": {"4": 4, "5": 10, "6": 13}}, "structure_before_relaxing_made_from_the_r2scan_host": {"lattice_angstrom": [[12.818, -0.626, 0.386], [-0.634, 13.418, -0.146], [0.397, -0.143, 13.068]], "positions_angstrom": {"O1": [1.51, 5.16, 4.54], "O2": [4.55, 10.48, 3.05], "O3": [9.74, 9.79, 2.03], "O4": [10.99, 12.22, 1.37], "O5": [0.11, 6.34, 6.6], "O6": [12.67, 10.28, 1.4], "O7": [3.08, 13.55, 7.87], "O8": [0.74, 8.16, 2.77], "O9": [7.07, 10.0, 2.17], "O10": [9.64, 12.09, 12.38], "O11": [1.46, 9.26, 10.87], "O12": [0.06, 8.62, 5.39], "O13": [5.07, 10.85, 0.42], "O14": [7.03, 4.53, 1.47], "O15": [9.37, 3.43, 2.21], "O16": [4.3, 1.3, 5.7], "O17": [1.73, 8.74, 7.62], "O18": [1.25, 0.39, 7.02], "O19": [3.68, 3.66, 4.48], "O20": [5.0, 13.12, 2.47], "O21": [11.99, 0.79, 12.95], "O22": [4.02, 8.7, 11.58], "O23": [7.78, 6.25, 3.57], "O24": [12.68, 12.21, 3.57], "O25": [4.4, 11.35, 11.08], "O26": [12.05, 1.22, 8.35], "O27": [1.98, 10.83, 3.9], "O28": [2.11, 11.34, 6.67], "O29": [3.83, 9.26, 5.94], "O30": [6.47, 2.17, 0.2], "O31": [-1.19, 9.17, 7.66], "O32": [0.16, 3.59, 6.24], "O33": [1.64, 0.34, 9.79], "O34": [12.13, 8.07, 13.01], "O35": [10.97, 7.43, 2.47], "O36": [5.68, 8.25, 3.86], "O37": [4.65, 11.35, 7.49], "O38": [1.65, 1.95, 4.9], "O39": [4.26, 2.11, 2.54], "O40": [10.07, 9.41, 12.48], "O41": [11.84, 9.55, 3.78], "O42": [2.25, 11.33, 9.26], "O43": [6.48, 0.33, 7.08], "O44": [8.61, 3.79, -0.59], "O45": [3.12, 0.14, 3.64], "O46": [8.27, 9.63, 4.52], "O47": [7.62, 7.46, 6.26], "O48": [11.5, 10.67, 6.2], "O49": [10.76, 1.0, 2.56], "O50": [3.85, 9.32, 8.99], "O51": [3.88, 8.53, 1.45], "O52": [2.83, 11.77, 1.5], "O53": [11.77, -0.79, 10.61], "O54": [11.85, 0.47, 5.69], "O55": [2.2, 6.17, 1.03], "O56": [5.01, 5.5, 3.34], "O57": [4.21, 12.28, 4.95], "O58": [10.28, 10.19, 9.89], "O59": [10.66, 4.45, 6.4], "O60": [8.38, 12.39, 1.83], "O61": [3.65, 6.07, 6.01], "O62": [10.01, 11.61, 3.8], "O63": [8.9, 14.14, 9.65], "O64": [2.97, 7.12, 3.47], "O65": [6.19, 7.43, 1.42], "O66": [2.41, 10.97, 12.31], "O67": [12.0, 5.85, 4.47], "O68": [-0.27, 11.7, 8.21], "O69": [11.75, 3.27, 4.19], "O70": [9.22, 2.01, 4.72], "O71": [12.84, 6.61, 9.52], "O72": [7.07, 1.95, 2.59], "O73": [10.3, 7.69, 5.16], "O74": [7.84, -1.38, 4.37], "O75": [8.83, 7.29, 0.8], "O76": [4.69, 13.44, 13.09], "O77": [9.98, 12.03, 7.99], "O78": [1.44, 8.76, 0.42], "O79": [9.42, 1.2, 13.67], "O80": [9.31, 9.51, 7.31], "O81": [12.42, 10.51, 11.88], "W82": [10.42, 0.08, 0.76], "W83": [8.84, 8.55, 5.81], "W84": [10.17, 8.3, 1.12], "W85": [11.03, 10.37, 7.79], "W86": [3.24, 5.53, 4.47], "W87": [8.04, 2.96, 0.77], "W88": [10.68, 10.76, 11.52], "W89": [5.53, 9.05, 2.37], "W90": [1.42, 12.69, 8.39], "W91": [2.29, 7.68, 1.8], "W92": [10.35, 13.43, 9.11], "W93": [3.25, 9.88, 10.64], "W94": [4.38, 12.97, 6.67], "W95": [8.23, 11.22, 3.16], "W96": [5.67, 1.24, 1.8], "W97": [0.79, 9.82, 12.6], "W98": [4.19, 11.71, 12.94], "W99": [12.21, 4.47, 5.7], "W100": [10.27, 2.46, 3.47], "W101": [3.35, 1.84, 4.35], "W102": [12.07, 7.75, 4.24], "W103": [3.25, 11.8, 3.35], "W104": [0.23, 1.73, 6.3], "W105": [11.56, 11.19, 2.84], "W106": [6.52, 5.95, 2.47], "W107": [3.18, 10.04, 7.29], "W108": [0.15, 7.91, 7.59], "Cl109": [7.42, 4.55, 7.27]}}, "gap_in_hse06_ev": 3.77, "gap_in_r2scan_ev": 2.73, "levels": [{"charges": "+1/0", "above_valence_edge_in_hse06_ev": 2.65, "below_conduction_edge_in_hse06_ev": 1.11, "above_valence_edge_in_r2scan_ev": 1.71}, {"charges": "0/−1", "above_valence_edge_in_hse06_ev": 1.05, "below_conduction_edge_in_hse06_ev": 2.72, "above_valence_edge_in_r2scan_ev": 0.34}, {"charges": "+1/−1", "above_valence_edge_in_hse06_ev": 1.85, "below_conduction_edge_in_hse06_ev": 1.91, "above_valence_edge_in_r2scan_ev": 1.02}], "vertical_levels": [{"from_charge": "0", "to_charge": "−1", "above_valence_edge_in_hse06_ev": 2.95, "below_conduction_edge_in_hse06_ev": 0.81}], "u_by_charge_in_hse06_ev": {"0": -1.61}, "states_in_hse06": [{"charge": "+1", "unpaired_electrons": 0, "carriers": "on or beside the defect", "lowest_of_the_charges_tried_at_fermi_levels": "below 1.85 eV", "formation_energy_in_hse06_ev": -1.66, "formation_energy_in_r2scan_ev": -1.1, "correction_included_in_hse06_ev": 0.12, "bonds_of_the_added_Cl": "O at 1.62, W at 2.89 Å", "new_bonds_between_anions": ["O59–Cl109 at 1.62 Å"], "unpaired_electrons_tried_in_either_method": [0, 2], "starts": {"HSE06": 2, "r²SCAN": 36}, "largest_force_ev_per_angstrom": 0.019, "relaxed_positions_of_atoms_that_moved_over_0.15_angstrom": {"O5": [0.37, 6.31, 6.51], "O26": [11.91, 1.18, 8.32], "O31": [-1.12, 9.17, 7.81], "O56": [5.14, 5.5, 3.42], "O59": [10.92, 4.62, 6.54], "O61": [3.8, 6.05, 5.91], "O63": [8.75, 14.03, 9.55], "O64": [2.95, 6.97, 3.41], "O69": [11.67, 3.31, 4.35], "O71": [12.96, 6.48, 9.51], "O80": [9.38, 9.37, 7.32], "W86": [3.43, 5.51, 4.38], "W99": [12.63, 4.51, 5.55], "Cl109": [10.51, 5.68, 7.69]}}, {"charge": "0", "unpaired_electrons": 1, "carriers": "on or beside the defect", "formation_energy_in_hse06_ev": 1.0, "formation_energy_in_r2scan_ev": 0.62, "bonds_of_the_added_Cl": "W at 2.67 Å", "atoms_with_most_spin": [{"atom": "Cl109", "spin": 0.66}, {"atom": "O59", "spin": 0.23, "from_the_added_atom_angstrom": 2.2, "bonds": "W at 1.74 Å"}], "unpaired_electrons_tried_in_either_method": [1], "starts": {"HSE06": 1, "r²SCAN": 25}, "largest_force_ev_per_angstrom": 0.022, "relaxed_positions_of_atoms_that_moved_over_0.15_angstrom": {"O5": [0.33, 6.31, 6.53], "O12": [-0.13, 8.59, 5.43], "O31": [-1.0, 9.31, 7.89], "O59": [10.85, 4.58, 6.49], "O68": [-0.28, 11.87, 8.27], "O71": [13.0, 6.5, 9.53], "O73": [10.22, 7.63, 4.98], "O80": [9.45, 9.41, 7.3], "W99": [12.37, 4.5, 5.66], "Cl109": [10.42, 6.23, 7.9]}}, {"charge": "−1", "unpaired_electrons": 0, "lowest_of_the_charges_tried_at_fermi_levels": "above 1.85 eV", "formation_energy_in_hse06_ev": 2.05, "formation_energy_in_r2scan_ev": 0.95, "correction_included_in_hse06_ev": -0.07, "bonds_of_the_added_Cl": "W at 2.45, W at 2.79 Å", "unpaired_electrons_tried_in_either_method": [0, 2], "starts": {"HSE06": 1, "r²SCAN": 25}, "largest_force_ev_per_angstrom": 0.021, "relaxed_positions_of_atoms_that_moved_over_0.15_angstrom": {"O9": [7.06, 9.92, 2.31], "O12": [-0.24, 8.6, 5.41], "O17": [1.5, 8.68, 7.51], "O18": [1.49, 0.61, 7.09], "O21": [11.95, 0.83, 13.1], "O26": [12.19, 1.26, 8.42], "O29": [3.56, 9.22, 5.85], "O31": [-0.91, 9.62, 7.86], "O33": [1.85, 0.49, 9.9], "O35": [11.04, 7.42, 2.33], "O36": [5.57, 8.24, 3.95], "O37": [4.52, 11.19, 7.41], "O43": [6.5, 0.1, 7.04], "O46": [8.36, 9.64, 4.69], "O47": [7.61, 7.61, 6.38], "O48": [11.63, 10.84, 6.23], "O50": [3.65, 9.3, 8.92], "O53": [11.75, -0.67, 10.74], "O54": [11.96, 0.42, 5.81], "O58": [10.28, 10.34, 9.93], "O59": [10.73, 4.3, 6.32], "O63": [9.02, 14.37, 9.67], "O68": [-0.32, 12.17, 8.27], "O71": [12.69, 6.59, 9.5], "O73": [10.15, 7.64, 4.83], "O77": [9.95, 12.21, 8.07], "O80": [9.47, 9.65, 7.29], "W83": [8.95, 8.52, 5.92], "W85": [11.1, 10.58, 7.8], "W90": [1.46, 12.82, 8.49], "W92": [10.41, 13.54, 9.19], "W107": [2.92, 9.95, 7.23], "W108": [-0.16, 7.88, 7.58], "Cl109": [10.26, 6.82, 7.7]}}]}